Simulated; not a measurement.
{"formula": "Ba2CrF6", "space_group": "Cmce", "property": "magnetocrystalline anisotropy and orbital moments", "method": {"name": "r²SCAN with spin–orbit coupling, in the projected form, by second variation, without the spins' canting", "program": "dft", "known_error": "Our tests hardly cover such a crystal, and so don't give its error. r²SCAN has no unique form for spins that can tilt. On 60 random magnets with small cells, in the DFT code but with older PAW data and coarser k-meshes, the spin–orbit part in its multicollinear form, which we trust less, differed from the projected form's by a median of 21%, and had the other sign for 6."}, "notes": ["These values belong to the calculated collinear order, which may well not be the real one, and another order would have others.", "The anisotropy field is 2K/M, the magnetic hardness is √(K/μ₀M²), and the bound on the energy product is for a coercivity as large as that field.", "The anisotropy is for 0 K, and includes the dipolar energy. We haven't tested the orbital moments against measurements.", "An element's sites are numbered as they come in the structure.", "The remaining notes are on the crystal's structure and ground state.", "In our tests on five chlorides and bromides, the gap in r²SCAN with a U was up to 1.5 eV too narrow. We have tested no fluoride, whose gap may be several eV too narrow.", "r²SCAN+U can choose the wrong magnetic order, or give one to a crystal that really has none."], "caution": "Some of these results are doubtful; see the notes after them.", "structure": {"cell": {"a": 15.96, "b": 5.914, "c": 5.993}, "sites": [["Ba", "8d", 0.3468, 0, 0], ["Cr", "4a", 0, 0, 0], ["F", "8d", 0.1224, 0, 0], ["F", "8e", 0.25, 0.2481, 0.25], ["F", "8f", 0, 0.301, 0.1485]], "relaxed_in": "r²SCAN+U (U = 1 eV on Cr)", "starting_structure": "a calculated one from the Materials Project"}, "values": {"anisotropy_constant_MJ_per_m3": 0.27, "anisotropy_energy_meV_per_magnetic_atom": 0.24, "easy_axis": "c", "hard_axis": "a", "direction_is_clear_of_the_known_error": null, "anisotropy_field_T": 2.0, "magnetic_hardness_parameter": 1.76, "bound_on_the_energy_product_kJ_per_m3": 22, "spin_magnetisation_T": 0.33, "orbital_moments_μB": {"spins along c": {"Cr": -0.027}, "spins along b": {"Cr": -0.014}}}, "ground_state": {"method": "r²SCAN+U", "program": "dft", "energy_above_hull_meV_per_atom": 34, "magnetic_order": "ferromagnetic", "kind_of_order_is_decided_in_this_method": false}, "notes_on_the_results": {"notes": ["These values may be far off, even in sign, since it is an insulator whose Cr has 4 of one spin's d orbitals, and none of the other's, over 80% full.", "Spin–orbit coupling is added to the collinear state by second variation. In r²SCAN the spin moments within atomic spheres are Cr 3.04, F3 0.04 μB. This calculation leaves out the U, so its moments and gap differ from the ground state's. Without spin–orbit coupling, and on a rough k-mesh, the gap is about 2.1 eV.", "The easiest direction comes out as c. Spins along b cost 0.236 meV per magnetic atom more, and along a, the hardest, 0.379. The barrier between the first two is K = 0.267 MJ/m³. In our tests on insulators semilocal functionals have missed by as much as this K, so which direction is easiest is in some doubt.", "In meV per magnetic atom, the energy along b less that along c is made of +0.239 from spin–orbit coupling in second variation and −0.003 from the dipolar fields between the atoms (without a sample's shape). Half the change in each element's spin–orbit energy is Ba +0.003, Cr +0.244, F −0.007. That splits what two elements cause together equally between them, and would add up to the first part if second order were exact.", "Orbital moments are means over a site's atoms, projected on orthogonalised (Löwdin) atomic orbitals, in second variation, and positive where parallel to the atom's spin.", "The dipolar part is summed over the spin density of the run without spin–orbit coupling. It leaves out each atom's field on itself, taking an atom to be all the points that lie nearest to it. With touching spheres as the atoms, it would be +0.016 meV per magnetic atom, in place of −0.003.", "In its projected form, r²SCAN sees the spin density only along the direction that is being tested, so a tilt of the spins away from that direction has no exchange field. Symmetry lets the spins cant when they lie along some of these directions. The projected form leaves out the energy of that canting, which can exceed the whole anisotropy, and reverse its sign. Second variation in the multicollinear form, which includes canting but can also give an ion a false anisotropy, above all one of spin ½, would make the whole energy along b less that along c +0.201 meV per magnetic atom, in place of +0.236.", "The finest k-mesh has 288 points, with a smearing of 0.05 eV. The directions are compared by their free energies at that smearing. The PAW data and the cutoff, of 627 eV, are the defaults of the DFT code.", "The remaining notes are on the crystal's structure and ground state.", "The crystal's relaxation moved far from the starting structure.", "The lowest calculated mixture of competing phases rests on the fitted energy of Cr, with which that metal's compounds are usually off by 0.1 eV for each of its atoms, and seldom by over 0.3. Alloys and other metal-rich compounds of Cr are left out in r²SCAN+U, and one of them might lower the mixture.", "The magnetic order is undecided, since the lowest states are too close to rank with confidence."]}, "run_times": {"this_property": ["r²SCAN single point (18 atoms, 36 k-points, spin-polarised): 18 s on 4 vCPUs (Intel Xeon).", "NumPy and SciPy, dipolar sum over the spin density: 15 s on 4 vCPUs (Intel Xeon).", "r²SCAN single point with force-theorem magnetic anisotropy, continued from the converged state, 3 runs (18 atoms, 36 k-points, spin-polarised): from 40 s to 2.3 min (288-point k-mesh for the non-self-consistent bands) on 4 vCPUs (Intel Xeon), summing to 4.7 min.", "Together these used 21 vCPU-minutes."]}}